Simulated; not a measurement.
{"formula": "TlFeScCl6", "space_group": "C2", "property": "effective masses", "method": {"name": "r²SCAN+U+rVV10 without spin–orbit coupling or phonons, as the bare bands' conductivity masses, averaged over each edge's carriers at 300 K", "program": "The DFT code and BoltzTraP2 26.3.1"}, "notes": ["A carrier's mass is the harmonic mean over directions.", "The distance to the next band is the least at one k-point, among the states within 0.1 eV of the edge.", "The masses are averaged over magnetic domains.", "Spin–orbit coupling on its heavy atoms can change the masses markedly.", "The moments are held in their order, which a real crystal may have lost at 300 K. Another order, even of nearly the same energy, can halve or double a heavy mass.", "Values are capped at 50 mₑ. A heavier mass is only rough, and the interpolation's noise can make it far too light.", "These masses can depend strongly on the U, and with the same U two codes differed by a quarter in one of our tests. Real carriers in such a crystal may hop as small polarons, which are left out.", "The remaining notes are on the crystal's structure and ground state.", "The crystal's structure is within 0.1 Å of space group P312.", "In our tests on five chlorides and bromides, the gap in r²SCAN with a U was up to 1.5 eV too narrow.", "r²SCAN+U+rVV10 can choose the wrong magnetic order, or give one to a crystal that really has none.", "With a U, an order of the d orbitals can distort a crystal far more than it really does."], "caution": "Some of these results are doubtful; see the notes after them.", "values": {"electron_mass_mₑ": 9.5, "electron_masses_by_direction_mₑ": {"at 2° from [101]": 4.2, "along b": 22, "along [10−1]": 29}, "electron_density_of_states_mass_mₑ": 7.4, "effective_density_of_conduction_states_at_300_K_per_cm3": 5e+20, "distance_to_the_next_conduction_band_of_its_spin_eV": 0.03, "hole_mass_mₑ": "over 50", "hole_masses_by_direction_mₑ": {"along b": "over 50", "at 17° from c": "over 50", "at 17° from the normal to the bc plane": "over 50"}, "hole_density_of_states_mass_mₑ": 19, "effective_density_of_valence_states_at_300_K_per_cm3": 2.1e+21, "distance_to_the_next_valence_band_of_its_spin_eV": 0.37}, "structure": {"cell": {"a": 6.465, "b": 11.199, "c": 6.898, "beta": 90.22}, "sites": [["Tl", "2a", 0, 0, 0], ["Fe", "2b", 0, 0.6663, 0.5], ["Sc", "2b", 0, 0.3316, 0.5], ["Cl", "4c", 0.1264, 0.5002, 0.706], ["Cl", "4c", 0.1842, 0.8139, 0.7048], ["Cl", "4c", 0.1859, 0.1874, 0.7102]], "relaxed_in": "r²SCAN+U+rVV10 (U = 2.5 eV on Fe)", "starting_structure": "a calculated one from the Alexandria database"}, "ground_state": {"method": "r²SCAN+U+rVV10", "program": "dft", "energy_above_hull_meV_per_atom": 25, "magnetic_order": "antiferromagnetic", "kind_of_order_is_decided_in_this_method": false}, "notes_on_the_results": {"notes": ["Holes: 82 mₑ along b, 95 at 17° from c and 210 at 17° from the normal to the bc plane, with a harmonic mean of 110. Their density-of-states mass, with all bands and valleys, is 19.4 mₑ. At the edge's own wavevector, the next band of its spin lies 0.60 eV lower. Among the states within 0.1 eV of the edge, that vertical distance falls to about 0.37 eV.", "The magnetic cell is twice as large as the crystal's primitive cell. That folds the bands, so the next band can be the same one, brought from another wavevector.", "The remaining notes are on the crystal's structure and ground state.", "The crystal's relaxation began in space group P312 with 9 atoms in the primitive cell, and didn't keep that symmetry.", "The magnetic order is undecided, since the lowest states are too close to rank with confidence.", "The gap depends on the order: in r²SCAN+U+rVV10 and on the same k-points, another state, with a net moment of 4.0 μB per formula unit, has a gap that is 0.06 eV narrower."], "on_the_method": {"known_error": "We have no test on magnets or on bands as narrow as its electrons' and holes', whose masses depend strongly on the functional and the U, and whose real carriers often hop as small polarons."}}, "run_times": {"this_property": ["r²SCAN+U+rVV10 single point with band energies, 4 runs (18 atoms, 72 k-points, spin-polarised): from 69 s (bands at 62 k-points) to 4.2 min (bands at 320 k-points) on 16 vCPUs (Intel Xeon), summing to 13 min.", "BoltzTraP2, band interpolation and Boltzmann transport (18 atoms, 20 bands, 299 irreducible k-points): 6 s on 4 vCPUs (AMD EPYC).", "Together these used 3.4 vCPU-hours."]}}